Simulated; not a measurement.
{"material": "amorphous SiO₂/largely crystalline HfO₂ with an oxide layer of 50% Ge and 50% Rb, at 3.6×10¹⁴ cations/cm²", "family": "thinner and thicker dipole layers between amorphous silica and largely crystalline hafnia", "design": {"dopant": "Rb", "codopant": "Ge", "share": 50, "cations": 4}, "added_cations_1e14_per_cm2": {"Ge": 1.81, "Rb": 1.81}, "method": "Learned potentials made this structure. NEP89 quenched the two films, and PET-MAD relaxed them, and then, with every mass set to 25 u, melted the middle of the stack at 5000 K, held it at 3200 K for 4.5 ps, cooled it to 1400 K in 9 ps and then to 100 K, and relaxed it. r²SCAN at 500 eV (PAW, Γ point, dipole correction) then relaxed it for up to 12 steps, towards 0.12 eV/Å. Atoms tagged 0 stayed where the potentials put them, and those tagged 2 moved as one body. The undoped stacks' and crystalline oxides' values were calculated beforehand in the DFT code, with the same PAW files. A threshold shift is the vacuum step of a blank, which is the same stack with a layer of HfO₂, less this stack's. The blank's layer has as many cations as this one. What HSE06 adds to the blank is taken from a blank with eight. No cell was tested for whether bonds still join the silica to the hafnia.", "check_against_measurements": "At this dose the method failed its check. With La, Al and Y, mean shifts from the blank were 0.165 V off, where predicting no shift gives 0.166, though the three came out in the measured order. From the stack with no layer, which wasn't the check's zero, they were 0.05 V off. The measured values were interpolated or scaled from other doses, and the other elements and quantities are unchecked at this one. No measured shift was compared for Ge. No measured shift was compared for Rb.", "limits": "There is no silicon channel, gate metal or fixed charge, and the layer was put at the interface by hand. The potentials have no explicit long-range electrostatics. PET-MAD's energies favour large dipoles more than r²SCAN's do, so it probably exaggerates differences between layers. The slab's free faces can set its gap. The melt's height is fixed by an assumed volume for each oxide, which the added thickness mostly repeats.", "note": "This is one small glass. Its step scatters from glass to glass by 0.6 to 1.2 V, depending on the layer, so only the mean of many is a prediction. A state's shares are as the DFT code divides it among the atoms, and another division would give other shares.", "zero_of_the_shifts": "The blank only adds HfO₂ to HfO₂, which should shift nothing, yet its vacuum step lies 0.21 ± 0.05 V from that of the stack with no layer, for an unknown cause. So the zero of these shifts is unsure by about that much, and those from the blank were mostly more negative than the measured ones.", "threshold_shift_of_all_cells_V": {"mean": -0.811, "standard_error": 0.086, "cells": 125, "mean_from_the_stack_with_no_layer": -0.596}, "r2SCAN": {"vacuum_step_hafnia_less_silica_eV": 0.115, "slab_gap_eV": 3.759, "highest_filled_state_shares": {"Si": 0.0, "O": 0.96, "Hf": 0.04, "Rb": 0.0, "Ge": 0.0}, "lowest_empty_state_shares": {"Si": 0.14, "O": 0.65, "Hf": 0.1, "Rb": 0.06, "Ge": 0.05}, "threshold_shift_V": -1.922, "largest_force_left_eV_per_angstrom": 0.097, "dopants": {"Ge": {"effective_coordination_number": 3.95, "oxygen_bond_angstrom": 1.743, "share_of_its_oxygens_on_Si": 0.43, "share_of_its_oxygens_on_Hf": 0.57}, "Rb": {"effective_coordination_number": 5.22, "oxygen_bond_angstrom": 2.964, "share_of_its_oxygens_on_Si": 0.45, "share_of_its_oxygens_on_Hf": 0.73}}, "Si_O_Si_bridges": 45, "oxygens_on_one_Si": 6, "O_O_bonds": 0}, "structure_from_the_learned_potentials": {"cell_angstrom": [10.5, 10.5, 28.0], "elements": "Si O O Si O O Si O O O O O O O O O O O Si Si O Si O O O O Si Si O O Si O O Si Si O Si O Si Si O O O O Si Si O O O O O O O Si Si O O O Si Si Si O O Si O O O Si O O O Si O Hf Hf O Hf O O O Hf O O Hf O O O O O O Hf Hf Hf O O O O Hf O Hf Hf O O Hf Hf O O Hf O Hf Hf O Hf O Hf O Hf O O O O O Hf O O Hf O O O Hf O O O O O O O O O O O Hf O Hf O Rb O O Ge O Rb Ge O", "tags": "110110010111001001101111011001000100010100000111100100100011011010001010111222122112212221121211222211121221122221121111221122121121211221221112111111111", "positions_angstrom": [[4.612, 10.076, 11.38], [3.715, 6.803, 9.789], [6.627, 9.704, 5.463], [10.185, 0.669, 11.251], [7.636, 5.521, 12.906], [6.718, 4.893, 7.657], [4.509, 2.993, 8.37], [5.898, 2.882, 9.166], [7.6, 8.615, 7.755], [0.802, 0.957, 12.426], [5.803, 3.784, 12.554], [6.79, 9.85, 13.624], [5.556, 5.339, 5.32], [1.045, 4.351, 5.981], [4.148, 9.77, 9.875], [8.348, 3.036, 8.32], [1.243, 9.675, 5.594], [7.303, 4.545, 10.4], [9.993, 6.171, 10.511], [0.204, 8.68, 6.371], [4.601, 8.494, 11.83], [7.351, 0.333, 12.474], [3.418, 0.538, 11.951], [0.501, 7.409, 10.142], [4.457, 6.346, 7.44], [8.842, 0.006, 11.864], [4.976, 7.332, 10.699], [7.862, 9.688, 6.54], [9.864, 2.401, 6.284], [0.103, 4.686, 10.204], [4.021, 10.445, 8.48], [7.293, 3.114, 5.872], [2.915, 6.08, 5.347], [0.599, 3.155, 9.913], [3.371, 5.82, 8.502], [4.822, 3.277, 6.791], [7.117, 3.914, 8.901], [8.86, 8.968, 9.85], [1.555, 5.878, 6.236], [6.583, 4.991, 11.802], [3.652, 4.265, 8.92], [3.831, 10.454, 5.359], [1.917, 5.953, 7.818], [3.85, 1.557, 8.569], [6.113, 4.17, 6.318], [2.233, 1.674, 12.056], [6.32, 7.79, 9.874], [9.909, 6.232, 12.153], [6.08, 0.28, 11.402], [1.891, 1.73, 6.212], [5.171, 9.845, 7.498], [1.93, 2.687, 10.802], [8.015, 0.734, 7.029], [0.844, 2.901, 6.717], [9.103, 5.85, 13.56], [9.223, 9.119, 5.862], [2.683, 10.059, 7.644], [0.941, 3.118, 8.33], [10.457, 8.828, 9.543], [7.796, 7.926, 9.215], [2.395, 0.167, 6.158], [5.412, 6.062, 11.581], [9.118, 7.104, 14.61], [8.362, 2.306, 6.85], [0.531, 10.111, 10.337], [4.749, 7.971, 5.441], [0.517, 7.113, 5.979], [4.431, 6.442, 5.825], [8.668, 6.522, 9.539], [0.293, 8.938, 7.978], [9.983, 2.058, 10.416], [5.069, 9.499, 5.899], [5.413, 1.494, 16.801], [6.346, 1.981, 18.544], [9.384, 7.405, 16.604], [3.679, 9.136, 20.861], [4.797, 7.388, 21.149], [6.162, 0.385, 22.622], [5.205, 9.24, 16.812], [3.678, 5.641, 20.861], [4.794, 0.386, 21.147], [3.528, 0.447, 15.242], [9.714, 4.582, 14.387], [7.46, 9.13, 22.25], [3.679, 2.138, 20.859], [2.545, 9.137, 17.026], [8.93, 5.634, 20.861], [6.206, 2.13, 20.663], [8.604, 0.38, 22.672], [3.901, 5.875, 16.623], [0.657, 5.727, 18.506], [2.212, 9.135, 22.254], [1.033, 9.08, 18.524], [3.355, 3.888, 22.673], [7.999, 2.58, 17.614], [2.141, 4.316, 18.261], [8.604, 3.879, 22.671], [4.794, 3.889, 21.147], [8.609, 7.382, 22.678], [7.457, 2.13, 22.248], [9.023, 3.738, 16.209], [7.737, 1.853, 12.956], [4.975, 0.32, 19.02], [2.209, 2.137, 22.249], [3.656, 7.522, 17.577], [0.913, 3.887, 22.623], [8.931, 9.13, 20.86], [3.631, 0.364, 17.431], [9.251, 5.404, 17.189], [10.048, 7.382, 21.153], [10.044, 3.882, 21.148], [0.96, 9.125, 20.67], [7.459, 5.631, 22.25], [7.267, 3.632, 15.209], [9.065, 0.659, 17.37], [3.361, 7.389, 22.68], [1.132, 2.282, 18.535], [7.867, 0.337, 15.818], [10.393, 2.204, 16.771], [2.148, 0.365, 18.795], [6.208, 9.128, 20.666], [6.167, 7.382, 22.623], [3.841, 3.996, 17.301], [0.828, 6.8, 16.729], [6.163, 3.885, 22.621], [2.209, 5.637, 22.253], [7.531, 0.231, 18.623], [0.956, 2.13, 20.665], [5.102, 3.61, 18.793], [6.046, 0.015, 15.38], [6.207, 5.632, 20.665], [7.704, 8.009, 17.513], [0.957, 5.631, 20.667], [10.342, 3.837, 19.06], [10.254, 0.517, 19.014], [3.355, 0.388, 22.672], [8.928, 2.129, 20.857], [2.209, 7.308, 18.874], [0.918, 7.381, 22.628], [0.913, 0.387, 22.623], [10.149, 9.383, 16.938], [6.428, 9.009, 18.552], [5.027, 7.578, 18.982], [10.045, 0.381, 21.148], [3.97, 3.628, 15.309], [1.116, 9.489, 14.522], [2.657, 2.551, 13.341], [5.419, 1.65, 14.109], [6.643, 2.912, 13.8], [2.772, 2.189, 17.231], [2.156, 5.383, 14.07], [3.747, 2.072, 14.647], [10.126, 7.484, 18.998]]}, "structure_after_r2SCAN": {"cell_angstrom": [10.5, 10.5, 28.0], "elements": "Si O O Si O O Si O O O O O O O O O O O Si Si O Si O O O O Si Si O O Si O O Si Si O Si O Si Si O O O O Si Si O O O O O O O Si Si O O O Si Si Si O O Si O O O Si O O O Si O Hf Hf O Hf O O O Hf O O Hf O O O O O O Hf Hf Hf O O O O Hf O Hf Hf O O Hf Hf O O Hf O Hf Hf O Hf O Hf O Hf O O O O O Hf O O Hf O O O Hf O O O O O O O O O O O Hf O Hf O Rb O O Ge O Rb Ge O", "tags": "110110010111001001101111011001000100010100000111100100100011011010001010111222122112212221121211222211121221122221121111221122121121211221221112111111111", "positions_angstrom": [[4.636, 10.084, 11.359], [3.695, 6.822, 9.773], [6.627, 9.704, 5.463], [10.192, 0.668, 11.244], [7.596, 5.584, 12.859], [6.718, 4.893, 7.657], [4.509, 2.993, 8.37], [5.9, 2.883, 9.158], [7.6, 8.615, 7.755], [0.821, 0.959, 12.402], [5.822, 3.755, 12.468], [6.742, 9.835, 13.554], [5.556, 5.339, 5.32], [1.045, 4.351, 5.981], [4.141, 9.757, 9.863], [8.348, 3.036, 8.32], [1.243, 9.675, 5.594], [7.318, 4.569, 10.374], [9.996, 6.166, 10.498], [0.204, 8.68, 6.371], [4.626, 8.5, 11.81], [7.353, 0.321, 12.437], [3.443, 0.552, 11.922], [0.508, 7.401, 10.123], [4.457, 6.346, 7.44], [8.858, -0.007, 11.852], [4.972, 7.334, 10.68], [7.862, 9.688, 6.54], [9.864, 2.401, 6.284], [0.113, 4.682, 10.196], [4.021, 10.445, 8.48], [7.293, 3.114, 5.872], [2.915, 6.08, 5.347], [0.6, 3.15, 9.913], [3.371, 5.82, 8.502], [4.822, 3.277, 6.791], [7.117, 3.914, 8.901], [8.859, 8.951, 9.852], [1.555, 5.878, 6.236], [6.57, 4.999, 11.772], [3.652, 4.265, 8.92], [3.831, 10.454, 5.359], [1.917, 5.953, 7.818], [3.85, 1.557, 8.569], [6.113, 4.17, 6.318], [2.248, 1.679, 12.029], [6.323, 7.771, 9.851], [9.889, 6.246, 12.127], [6.108, 0.278, 11.327], [1.891, 1.73, 6.212], [5.171, 9.845, 7.498], [1.94, 2.668, 10.759], [8.015, 0.734, 7.029], [0.844, 2.901, 6.717], [9.055, 5.897, 13.532], [9.223, 9.119, 5.862], [2.683, 10.059, 7.644], [0.941, 3.118, 8.33], [10.454, 8.821, 9.544], [7.802, 7.911, 9.208], [2.395, 0.167, 6.158], [5.376, 6.036, 11.523], [9.046, 7.175, 14.537], [8.362, 2.306, 6.85], [0.53, 10.108, 10.32], [4.749, 7.971, 5.441], [0.517, 7.113, 5.979], [4.431, 6.442, 5.825], [8.687, 6.515, 9.498], [0.293, 8.938, 7.978], [9.981, 2.053, 10.403], [5.069, 9.499, 5.899], [5.315, 1.537, 16.692], [6.222, 2.046, 18.449], [9.278, 7.494, 16.554], [3.534, 9.224, 20.75], [4.652, 7.476, 21.038], [6.017, 0.473, 22.511], [5.07, 9.299, 16.723], [3.533, 5.73, 20.75], [4.65, 0.475, 21.036], [3.452, 0.488, 15.136], [9.655, 4.636, 14.361], [7.315, 9.218, 22.139], [3.534, 2.227, 20.748], [2.417, 9.219, 16.929], [8.785, 5.722, 20.75], [6.061, 2.219, 20.552], [8.46, 0.469, 22.561], [3.746, 5.941, 16.532], [0.548, 5.803, 18.406], [2.067, 9.223, 22.143], [0.916, 9.186, 18.431], [3.21, 3.977, 22.562], [7.882, 2.646, 17.537], [2.017, 4.365, 18.171], [8.459, 3.967, 22.56], [4.649, 3.978, 21.036], [8.464, 7.471, 22.567], [7.312, 2.218, 22.137], [8.935, 3.81, 16.202], [7.736, 1.836, 12.926], [4.85, 0.397, 18.908], [2.064, 2.225, 22.138], [3.512, 7.594, 17.481], [0.768, 3.976, 22.512], [8.786, 9.218, 20.75], [3.51, 0.438, 17.321], [9.126, 5.508, 17.123], [9.904, 7.47, 21.042], [9.9, 3.97, 21.037], [0.815, 9.214, 20.559], [7.315, 5.72, 22.139], [7.219, 3.68, 15.13], [8.941, 0.722, 17.28], [3.216, 7.478, 22.569], [1.02, 2.374, 18.427], [7.754, 0.423, 15.713], [10.279, 2.264, 16.676], [2.041, 0.472, 18.691], [6.063, 9.217, 20.555], [6.022, 7.471, 22.512], [3.726, 4.071, 17.21], [0.74, 6.847, 16.616], [6.018, 3.974, 22.51], [2.064, 5.726, 22.142], [7.408, 0.302, 18.529], [0.811, 2.219, 20.554], [4.977, 3.68, 18.683], [5.951, 0.024, 15.296], [6.062, 5.721, 20.554], [7.569, 8.124, 17.382], [0.812, 5.719, 20.556], [10.201, 3.913, 18.927], [10.137, 0.581, 18.907], [3.21, 0.477, 22.561], [8.784, 2.218, 20.746], [2.082, 7.401, 18.789], [0.773, 7.47, 22.517], [0.769, 0.475, 22.512], [10.056, 9.465, 16.826], [6.287, 9.086, 18.46], [4.889, 7.654, 18.874], [9.9, 0.47, 21.037], [3.993, 3.685, 15.23], [1.059, 9.426, 14.431], [2.644, 2.594, 13.286], [5.377, 1.659, 14.012], [6.628, 2.9, 13.746], [2.654, 2.27, 17.079], [2.02, 5.406, 14.155], [3.731, 2.123, 14.596], [10.001, 7.576, 18.856]]}, "run_times": ["melt and quench of 2 cells with the learned potential PET-MAD, 64 runs (153 atoms): 1,929 to 5,661 s each on 4 vCPUs (AMD EPYC, Intel Xeon).", "r²SCAN relaxation, 128 runs (153 atoms): 96 to 841 s each on 16 vCPUs (AMD EPYC, Intel Xeon).", "HSE06 single point, 4 runs (153 atoms): 446 to 728 s each on 16 vCPUs (AMD EPYC, Intel Xeon)."]}